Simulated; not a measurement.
{"formula": "BaCu2GeS4", "space_group": "P3_121", "property": "Bader charges", "method": {"name": "r²SCAN, with Bader's analysis of the density", "program": "our DFT code", "known_error": "In our tests on over 100 crystals, our DFT code's and VASP's mean charges of an element differed by 0.01 e in the median, and by about 0.3 e at most, in perchlorates, where our DFT code's match a calculation with all the electrons."}, "notes": ["A Bader charge is not an oxidation state: in a salt it's usually smaller, and in an alloy it also counts how the atoms share the space.", "Our own script averages the atoms' charges, and gives any maximum of the density on a bond between two like atoms of a non-metal or metalloid to those atoms.", "The remaining notes are on the crystal's structure and ground state.", "A measured crystal that otherwise matches it is reported with a distortion to a lower symmetry, which the calculated one lacks.", "r²SCAN puts Cu's and Ag's filled d levels too high, so such a compound's gap is typically 0.6 to 1.1 eV too narrow, and can close."], "values": {"mean_charges_e": {"Ba": 1.5, "Cu": 0.51, "Ge": 1.37, "S": -0.97}, "mean_basin_volumes_Å3": {"Ba": 25.4, "Cu": 15.1, "Ge": 13.3, "S": 26.0}}, "structure": {"cell": {"a": 6.229, "c": 15.446}, "sites": [["Ba", "3a", 0.4318, 0, "1/3"], ["Cu", "6c", 0.0684, 0.4218, 0.4221], ["Ge", "3b", 0.2886, 0, "5/6"], ["S", "6c", 0.0461, 0.5306, 0.0528], ["S", "6c", 0.0944, 0.7632, 0.498]], "relaxed_in": "r²SCAN", "starting_structure": "a measured one from the Crystallography Open Database"}, "ground_state": {"method": "r²SCAN", "program": "our DFT code", "energy_above_hull_meV_per_atom": 0, "magnetic_order": "none"}, "notes_on_the_results": {"notes": ["The remaining notes are on the crystal's structure and ground state.", "The crystal's relaxation began in space group P3_1 with 24 atoms in the primitive cell, and ended within 0.03 Å of the higher symmetry of space group P3_121."]}, "run_times": {"this_property": ["Our DFT code, r²SCAN single point with Bader charges (24 atoms, 72 k-points): 53 s on 4 vCPUs (AMD EPYC)."]}}